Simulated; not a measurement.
{"formula": "Ti3Zn3N", "space_group": "Fd-3m", "property": "surface energy and work function", "of": {"face": "(1 0 0)", "terminations": ["half a plane of Ti, with Ti at 0.79 Å beneath it as cut", "half a plane of Ti, with Ti at 0.79 Å beneath it as cut"]}, "method": {"name": "r²SCAN on a slab", "program": "dft", "known_error": "In our r²SCAN tests on four faces of Fe and Ni, work functions were 0.25 to 1.0 eV too low, and Fe's mean surface energy matched measurement; other magnets' are untested."}, "notes": ["Those differ slightly, which adds to the error of any difference between the runs, and can by itself fail a check.", "The slab was started in the crystal's magnetic order, and no other was tried at the face.", "The surface stress is rough: in our test on one face of a metal, it went from 0.8 to 1.9 N/m with the mesh and the thickness.", "The cut leaves half of one plane on each side, and a face that ends in a whole plane can have very different values.", "The cut breaks 30.8 Ti–Zn (2.68 to 3.01 Å), 21.5 Ti–Ti (2.91 to 3.06 Å), 12.3 Zn–Zn (2.47 to 2.71 Å) and 6.2 Ti–N (2.11 Å) bonds per nm², for the two new faces together.", "The slab's two sides end in the same planes, but their atoms may lie differently, so its energy and stress are their means, and any pair of numbers has one for each.", "The slab is bare and stoichiometric. A learned potential (PET-OMat) chose its cut and starting positions, from which r²SCAN relaxed it, with its middle held. A reconstruction may have been missed, and no other thickness was tried."], "caution": "The crystal's structure or ground state is in some doubt; see the notes after the results.", "values": {"mean_surface_energy_J_per_m2": 2.23, "work_function_eV": [3.65, 3.51], "mean_tensile_surface_stress_averaged_over_directions_N_per_m": 0.2, "outer_atoms_move_out_from_slab_middle_A": [{"Ti": -0.21}, {"Ti": -0.26}]}, "structure": {"origin_choice": 2, "cell": {"a": 11.4}, "sites": [["Ti", "48f", 0.4445, 0.125, 0.125], ["Zn", "16c", 0, 0, 0], ["Zn", "32e", 0.2089, 0.2089, 0.2089], ["N", "16d", 0.5, 0.5, 0.5]], "relaxed_in": "r²SCAN", "starting_structure": "a calculated one from the Materials Project", "slab": {"atoms": 56, "thickness_A": 11.4, "surface_cell": {"a": 8.06, "b": 8.06, "gamma": 90.0}}}, "ground_state": {"method": "r²SCAN", "program": "dft", "energy_above_hull_meV_per_atom": 0, "magnetic_order": "antiferromagnetic", "kind_of_order_is_decided_in_this_method": false}, "notes_on_the_results": {"notes": ["Another cut of this face gives 2.15 J/m², as the mean of its two sides.", "The remaining notes are on the crystal's structure and ground state.", "The magnetic order is undecided, since the lowest states are too close to rank with confidence. DFT often gives a metal weak moments that the real one lacks, so this one's may not be real."]}, "run_times": {"this_property": ["The learned potential PET-OMat, first guess at the structure, which DFT may not use (28 atoms): 9 s on 4 vCPUs (Intel Xeon).", "The learned potential PET-OMat, screening and relaxations of candidate slabs, 4 runs: from 48 s (at most 96 atoms, 1 face) to 2.0 min (at most 127 atoms, 1 face) on 16 vCPUs, summing to 6.0 min.", "r²SCAN relaxation in a fixed cell, 4 runs (spin-polarised, cell with vacuum): from 2.6 min (56 atoms, 25 k-points, 5 steps) to 12 min (84 atoms, 20 k-points, 6 steps) on 16 vCPUs (AMD EPYC), summing to 28 min.", "r²SCAN single point, 7 runs (spin-polarised): from 2.3 min (56 atoms, 49 k-points, cell with vacuum) to 10 min (28 atoms, 588 k-points) on 16 vCPUs (AMD EPYC), summing to 45 min.", "r²SCAN relaxation in a fixed cell, with its SCF unconverged, 5 runs (spin-polarised, cell with vacuum): from 31 min (56 atoms, 25 k-points) to 6.9 h (84 atoms, 20 k-points, 3 steps) on 16 vCPUs (AMD EPYC), summing to 16 h.", "r²SCAN relaxation in a fixed cell (56 atoms, 25 k-points, spin-polarised, cell with vacuum, 7 steps): 97 min on 32 vCPUs (AMD EPYC).", "r²SCAN single point (28 atoms, 595 k-points, spin-polarised): 98 min on 16 vCPUs (AMD EPYC).", "r²SCAN relaxation in a fixed cell, out of memory, 2 runs (84 atoms, 20 k-points, spin-polarised, cell with vacuum): 3 to 5 s each on 32 vCPUs (AMD EPYC).", "Together these used 359 vCPU-hours.", "These runs were for 7 cuts of its faces together."]}}